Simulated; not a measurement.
{"film": "amorphous Ga–Zn oxide (Ga:Zn = 1:1)", "defect": "an oxygen vacancy", "method": "Plane-wave PAW DFT in VASP 6.6.1, with the potentials In_d, Ga_d_GW, Zn, O and H, at 450 eV, in a periodic amorphous cell of about 72 metal atoms, made self-consistent at the one k-point (¼, ¼, ¼). Each run begins with a rough one in PBEsol, which in a charged cell gives a BRMIX warning, as it starts from neutral atoms. Every run is a single point at a structure that r²SCAN relaxed in our DFT code, in a cell that a learned potential had quenched. A defect's structure is a minimum from a search about one site. It needn't be the lowest there, nor its charge the stable one. The cell has one defect for about 100 O, and a uniform background cancels any charge. Its O are matched to the perfect film's by the least movement, which also names any vacant site, and a distance from the defect is from the nearest of that site and its H. The O K edge is the absorption of X-rays by one O's 1s electron, in the dipole approximation, as the mean of three polarisations. The cell is made self-consistent, without spin, with a whole 1s electron or half of one taken from that O and from the cell, in the meta-GGA r²SCAN or LAK. With that density held, the empty levels are found at four special k-points. A line's energy is its level, plus the cost in total energy of the whole hole in the same functional, plus one constant for each method, which puts crystalline ZnO's highest peak at 537.6 eV, the median of seven published spectra, which span 1.1 eV. Lines are Gaussians, 1 eV wide at half height, and there are no vibrations or excitations of a second electron. Everything is for 528 to 548 eV. The edge is where the cross-section first reaches 0.25 Mb, the mean energy is weighted by it, and a peak is a maximum that stands out by 3% of the highest. An initial-state shift is the depth of r²SCAN's 1s level with no hole, less the mean in the perfect cell. For that, the levels of the half of the atoms that lie furthest from the defect are aligned with the perfect cell's. The O is the hydroxyl's, or at a vacancy the one within 4 Å whose level the vacancy changes most, up or down. It's compared with the O at the same site of the perfect film. A film's spectrum would be the mean over all its O. The initial-state shifts aren't corrected for the charged defect's periodic images or background. In, Ga and Zn count as bonded to O within 2.65, 2.35 and 2.5 Å, and to H within 2.45, 2.2 and 2.25, and H to O within 1.3.", "film's_making": "The film is modelled by 8 cubic, periodic and stoichiometric cells of 162 atoms, with no surface and no hydrogen of their own. A learned potential cooled each from a melt, at 10 K/ps from 1,900 to 700 K, at no pressure. r²SCAN relaxed the cells to zero pressure, though a cube keeps a shear stress of about 1 GPa, and aged them: it put a vacancy (neutral, and +2) or a proton at each O, or a hydride beside each metal atom, relaxed, undid that and relaxed again, and kept any form that was over 0.04 eV lower with no O–O or metal–metal bond. A wider search can still find lower ones. A sputtered or ALD film isn't made so, and its structure may differ.", "known_errors": "At three sites in r²SCAN with a whole hole, a 3×3×3 mesh in place of the four k-points changed the cross-section by 1% on average, and moved the edge and peaks by at most 0.1 eV, though a faint peak can come or go. No larger cell was tried, and no second code has repeated a spectrum.", "lab_check": "Six measured peaks of crystalline β-Ga₂O₃, In₂O₃ and Mg(OH)₂ were compared with our nearest ones. On the scale that we had fixed beforehand, from the highest peaks of ZnO and MgO, r²SCAN's with a whole hole were 1.0 eV off on average, or 30% of the peaks' spacing, which misses our bar of 15%. That matched different peaks of MgO, so after seeing the spectra we set the scale here on ZnO alone. On it the miss is 0.5 eV (15%) with a whole hole in either functional, which is no fresh test. Half a hole does as well on the oxides, but gives no separate first peak in the hydroxide. The heights weren't checked, and we found no measured spectrum of a film like these or of a defect.", "series": "O K edges: oxygen vacancies in amorphous Ga–Zn oxide (Ga:Zn = 1:1)", "cell": {"name": "cell 1, site 110", "atoms_with_no_defect": "Ga36 Zn36 O90", "side_Å": 12.61, "film's_density_g/cm³": 5.17}, "charge": "+2", "metals_about_the_vacant_site_in_the_perfect_film": "GaZn3", "atoms_within_4_Å_of_the_defect_or_described_below,_by_their_numbers_in_this_cell,_xyz_in_Å": "the vacant site: 0.00 0.00 0.00; Zn 57: -0.06 1.10 1.70; O 73: -1.82 1.19 0.68; Zn 52: 1.80 -0.68 -1.34; Zn 40: -1.38 -1.82 -0.92; O 149: 0.80 -2.29 -1.18; O 75: 0.38 2.75 0.50; O 136: -2.23 -1.60 0.84; O 155: 0.95 -0.02 -2.90; O 94: 0.19 -2.65 1.66; O 97: -0.61 -0.10 3.08; Ga 12: -1.46 2.79 -0.09; O 127: -1.92 -0.79 -2.41; Ga 10: -3.18 -0.03 0.60; O 92: -0.97 2.54 -1.83; Ga 16: -1.24 -1.80 2.48; O 123: 3.33 -0.17 -0.51; O 80: 1.71 1.67 2.55; Zn 51: 0.96 3.19 -1.47; Ga 28: 0.39 -3.69 0.07; Ga 32: -0.57 -0.86 -3.63", "about_this_form": ["The film doesn't go back once this defect is undone, so its changes include a lasting rearrangement."], "O": "atom 73", "is": "the most changed O within 4 Å", "neighbours_(and_how_many_O_each_metal_has)": "Ga at 1.81 Å (4 O), Ga at 1.83 Å (4 O), Zn at 2.04 Å (4 O)", "from_the_defect_Å": 2.28, "in_the_perfect_film": "Ga at 1.78 Å (4 O), Ga at 1.78 Å (4 O)", "moved_from_there_Å": 0.8, "initial-state_shift_in_r²SCAN_eV": 0.61, "of_which_the_change_from_the_perfect_film_eV": 1.17, "absorption_in_the_perfect_film": {"cross-section_in_Mb_at_every_0.5_eV_from_528_eV": {"r²SCAN, whole hole": "0.00 0.00 0.00 0.00 0.00 0.02 0.09 0.20 0.34 0.50 0.76 1.00 1.00 0.90 0.83 0.82 0.83 0.82 0.74 0.66 0.61 0.56 0.53 0.52 0.49 0.47 0.45 0.44 0.42 0.39 0.40 0.40 0.38 0.35 0.31 0.28 0.29 0.31 0.34 0.36 0.37", "r²SCAN, half a hole": "0.00 0.00 0.00 0.00 0.01 0.03 0.08 0.16 0.28 0.43 0.64 0.79 0.90 0.94 0.93 0.90 0.97 1.04 0.97 0.86 0.80 0.75 0.74 0.72 0.64 0.58 0.58 0.56 0.51 0.51 0.52 0.49 0.44 0.38 0.34 0.34 0.34 0.36 0.39 0.40 0.42", "LAK, whole hole": "0.00 0.00 0.00 0.00 0.00 0.02 0.09 0.20 0.33 0.51 0.79 1.00 0.98 0.88 0.82 0.82 0.82 0.80 0.73 0.65 0.59 0.53 0.52 0.52 0.48 0.47 0.45 0.41 0.38 0.36 0.38 0.38 0.38 0.36 0.31 0.28 0.29 0.31 0.33 0.35 0.36"}, "peaks_in_eV_(and_Mb)": {"r²SCAN, whole hole": "533.7 (1.02)", "r²SCAN, half a hole": "534.6 (0.94), 536.5 (1.04)", "LAK, whole hole": "533.6 (1.01)"}, "edge_eV": {"r²SCAN, whole hole": 531.68, "r²SCAN, half a hole": 531.89, "LAK, whole hole": 531.7}, "mean_energy_eV": {"r²SCAN, whole hole": 538.32, "r²SCAN, half a hole": 538.69, "LAK, whole hole": 538.28}}, "absorption_with_the_defect": {"cross-section_in_Mb_at_every_0.5_eV_from_528_eV": {"r²SCAN, whole hole": "0.00 0.00 0.00 0.00 0.00 0.00 0.01 0.06 0.15 0.38 0.71 0.91 0.92 0.82 0.73 0.76 0.90 0.86 0.70 0.60 0.63 0.71 0.66 0.59 0.65 0.73 0.73 0.63 0.56 0.53 0.48 0.38 0.34 0.38 0.41 0.39 0.35 0.35 0.33 0.35 0.38", "r²SCAN, half a hole": "0.00 0.00 0.00 0.00 0.00 0.00 0.03 0.08 0.20 0.39 0.57 0.68 0.76 0.80 0.82 0.87 0.97 0.96 0.82 0.74 0.80 0.80 0.71 0.73 0.79 0.85 0.86 0.80 0.79 0.76 0.60 0.48 0.46 0.49 0.49 0.46 0.44 0.41 0.41 0.42 0.41", "LAK, whole hole": "0.00 0.00 0.00 0.00 0.00 0.00 0.02 0.08 0.21 0.50 0.75 0.85 0.82 0.75 0.70 0.74 0.87 0.83 0.67 0.60 0.65 0.70 0.62 0.56 0.61 0.67 0.68 0.60 0.53 0.51 0.47 0.38 0.36 0.39 0.41 0.39 0.35 0.34 0.33 0.36 0.38"}, "peaks_in_eV_(and_Mb)": {"r²SCAN, whole hole": "533.8 (0.94), 536.2 (0.91), 538.6 (0.72), 540.7 (0.74), 545.1 (0.41)", "r²SCAN, half a hole": "536.2 (0.99), 538.2 (0.82), 540.8 (0.87), 544.7 (0.50)", "LAK, whole hole": "533.5 (0.85), 536.1 (0.88), 538.4 (0.70), 540.8 (0.69), 545.1 (0.41)"}, "edge_eV": {"r²SCAN, whole hole": 532.27, "r²SCAN, half a hole": 532.14, "LAK, whole hole": 532.08}, "mean_energy_eV": {"r²SCAN, whole hole": 538.91, "r²SCAN, half a hole": 539.32, "LAK, whole hole": 538.88}}, "change_from_the_perfect_film_eV": {"edge": {"r²SCAN, whole hole": 0.59, "r²SCAN, half a hole": 0.25, "LAK, whole hole": 0.38}, "mean energy": {"r²SCAN, whole hole": 0.59, "r²SCAN, half a hole": 0.62, "LAK, whole hole": 0.59}}, "run_times": ["r²SCAN ground state, with core levels and field gradients, in VASP, 2 runs (161 to 162 atoms): 459 to 800 s each on 16 vCPUs (AMD EPYC, Intel Xeon).", "r²SCAN single point with a core hole, and its absorption at that density, in VASP, 2 runs (161 to 162 atoms): 1,703 to 1,822 s each on 16 vCPUs (AMD EPYC, Intel Xeon).", "r²SCAN single point with half a core hole, and its absorption at that density, in VASP, 2 runs (161 to 162 atoms): 1,330 to 1,551 s each on 16 vCPUs (Intel Xeon).", "LAK single point with a core hole, and its absorption at that density, in VASP, 2 runs (161 to 162 atoms): 1,627 to 1,679 s each on 16 vCPUs (AMD EPYC, Intel Xeon).", "LAK ground state, with core levels and field gradients, in VASP, 2 runs (161 to 162 atoms): 559 to 633 s each on 16 vCPUs (AMD EPYC)."]}